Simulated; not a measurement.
{"formula": "TiVAl", "space_group": "C2/m", "property": "magnetic moments under pressure", "method": {"name": "r²SCAN, from cells of slightly less and more volume with the shape and atoms relaxed, at 0 K", "program": "dft", "known_error": "In our tests of r²SCAN on three strongly magnetic metals, the net moment's fall with pressure was within 12% of the measured one in two of them, but three times too small in YFe₂, and in 29 crystals whose d ln m/d ln V was 1 or more, another meta-GGA found no magnetic order in half, and typically differed by a factor of two in the rest."}, "notes": ["r²SCAN can give V, Cr or Mn moments that are too large, or that the real metal lacks, and may then make it far too soft. In one test, on ten metals in which a third or more of the atoms were of those elements and had at least 1 μB, three bulk moduli were 24 to 43% below the measured ones, and the rest within 18%.", "The remaining notes are on the crystal's structure and ground state.", "r²SCAN's large moments on V made several metals' volumes over 5% too large in our tests."], "caution": "The crystal's structure or ground state is in some doubt; see the notes after the results.", "values": {"log_moment_slope_with_log_volume": 1.38, "hydrostatic_bulk_modulus_GPa": 120}, "structure": {"cell": {"a": 9.221, "b": 4.489, "c": 5.538, "beta": 124.79}, "sites": [["Ti", "4i", 0.0153, 0, 0.2633], ["V", "4i", 0.3426, 0, 0.7669], ["Al", "4i", 0.3304, 0, 0.2538]], "relaxed_in": "r²SCAN", "starting_structure": "a calculated one from the Alexandria database"}, "ground_state": {"method": "r²SCAN", "program": "dft", "energy_above_hull_meV_per_atom": 44, "magnetic_order": "antiferromagnetic"}, "notes_on_the_results": {"notes": ["With 2% less and more volume (steps of 0.02 in ln V), and the shape and atoms relaxed, in the same magnetic order, the pressure changes by +2.49 and −2.30 GPa, which is a bulk modulus of 120 GPa. Each 1% of volume changes a by 0.33%, b by 0.32% and c by 0.32%, and the angles too.", "The integral of the spin density's size, which is 1.09 μB per atom, changes by −2.78% when squeezed and by +2.76% when stretched, so d ln m/d ln V is 1.38.", "The remaining notes are on the crystal's structure and ground state.", "The crystal's relaxation began in space group P-1 with 6 atoms in the primitive cell, and ended within 0.03 Å of the higher symmetry of space group C2/m.", "Only some starts reach its moments, and DFT often gives such a metal moments that the real one lacks, so this one's may not be real."]}, "run_times": {"this_property": ["r²SCAN relaxation in a fixed cell, 9 runs (12 atoms, 528 k-points, spin-polarised): from 25 s to 75 s (both of those: 2 steps) on 16 vCPUs, summing to 6.8 min."]}}